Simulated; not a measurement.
{"formula": "AgIn(SO4)2", "space_group": "C2/m", "property": "point defect", "of": {"defect": "In on Ag's site"}, "method": {"name": "HSE06 supercell at one k-point, with the atoms held where r²SCAN left them after a search in PBEsol, and corrected for its size", "program": "VASP 6.6.1, with our DFT code for the band gap and the permittivities, and pydefect 0.10.1 for the correction"}, "notes": ["Charges from +2 to 0 were calculated, in a supercell of 96 atoms whose images lie 11.1 Å apart. There, at one mean-value k-point, away from Γ, VASP relaxed eleven defect structures with PBEsol, and then, with r²SCAN, the best at each charge that the defect held. A relaxation stops, often at its first step in the second functional, once it is predicted to gain under 4 meV more in the first or 8 meV in the second, and that gain is counted. One that runs out of steps may have up to 50 meV left. The size correction (after Kumagai and Oba) uses a static permittivity of 5.7 to 12.8 by axis.", "Only the nearest neighbours are listed, so longer bonds may be left out.", "The remaining notes are on the crystal's structure and ground state.", "r²SCAN puts Cu's and Ag's filled d levels too high, so such a compound's gap is typically 0.8 to 1.5 eV too narrow, and can close."], "caution": "Some of these results are doubtful; see the notes after them.", "structure": {"cell": {"a": 8.226, "b": 5.336, "c": 7.407, "beta": 89.82}, "sites": [["Ag", "2a", 0, 0, 0], ["In", "2c", 0, 0, 0.5], ["S", "4i", 0.359, 0, 0.2761], ["O", "4i", 0.2519, 0, 0.4375], ["O", "4i", 0.2747, 0, 0.1057], ["O", "8j", 0.0336, 0.2733, 0.711]], "relaxed_in": "r²SCAN", "starting_structure": "a calculated one, made by putting other elements into a structure from the Materials Project or the Crystallography Open Database and relaxing it with the learned potential PET-OMat"}, "values": {"host_band_gap_eV": 4.31, "stable_charges": null, "transition_levels": [{"charges": "+2/0", "above_valence_band_eV": null, "below_conduction_band_eV": null}]}, "ground_state": {"method": "r²SCAN", "program": "our DFT code", "energy_above_hull_meV_per_atom": 4, "magnetic_order": "none"}, "notes_on_the_results": {"notes": ["VASP then ran HSE06 on three of the defect's structures and on the perfect cell, with the atoms held. Those are the states that were stable in r²SCAN or might become so, and the hybrid hasn't tested any other charge. The valence-band top is the perfect cell's highest level, moved by r²SCAN's step from its k-point to the true top, and the gap of 4.3 eV is HSE06's by our DFT code.", "The study in r²SCAN has these doubts. At a charge of +2, but for the move of the valence-band top to HSE06's, holes are bound hardly more deeply than in the perfect crystal, if at all, and may lie on the host. So that charge isn't counted. Whether a charge more positive than 0 is stable isn't known, since that turns on an energy that this method can't give. The hybrid ran only on its structures, so a level beside a charge of +2 isn't settled here either.", "As the Fermi level rises through the gap, the defect's charge seems to go from +2 to 0. (+2/0) isn't settled, and came out 1.84 eV above the valence-band top and 2.47 eV below the conduction-band bottom. It takes more than one electron at once, but there the charge +1 lies 0.10 eV higher, so near that a negative U isn't shown. No negative state was found to be stable in the gap.", "Counting from the valence-band top, the study from r²SCAN's energies, in the same gap, has (+2/0) at 1.90 eV. Not all of that study's levels are settled.", "At a charge of +2, it has 6 O at 2.19 to 2.26 Å, where Ag had 6 O at 2.39 to 2.60 Å. At a charge of 0, it has 6 O at 2.62 to 2.79 Å, where Ag had 6 O at 2.39 to 2.60 Å.", "No run was made at a negative charge, since the search stops where PBEsol shows no level of the defect's own for more electrons, so such a state isn't ruled out.", "HSE06 often makes so wide a gap too narrow, by a few tenths of an eV or, in the widest, by over 2 eV, so levels may lie further from one edge or both than is given, and one just inside the true gap may be missed."], "on_the_method": {"known_error": "This sort of defect wasn't checked systematically, but donors' levels deeper than 0.1 eV were 0.3 eV from measured ones on average, and anion vacancies' 0.5 eV."}}, "run_times": {"this_property": ["Our DFT code, r²SCAN single point (12 atoms, 63 k-points): 12 s on 4 vCPUs (Intel Xeon).", "Our DFT code, HSE06 single point with band energies (12 atoms, 63 k-points, bands at 2 k-points): 64 s on 16 vCPUs (Intel Xeon).", "Our DFT code, r²SCAN single point with band energies (12 atoms, 147 k-points, bands at 4 k-points): 20 s on 4 vCPUs (Intel Xeon).", "Our DFT code, r²SCAN DFPT Γ-point phonons, permittivity and Born charges with their ground state (12 atoms, 63 k-points, further k-points of its own for the field's response): 27 s on 16 vCPUs (AMD EPYC).", "pydefect, finite-size charge corrections, 10 runs: 2 to 3 s each on 4 vCPUs (AMD EPYC), summing to 25 s.", "Its runs, timed or not, include those on the perfect crystal, and the semilocal search for the defect's structures."]}}